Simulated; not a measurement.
{"guest": "H", "face": "Co(0001)", "about": "H in place of Co, from the face inwards. That bears on whether it gathers at the face of a growing film of Co, or is buried in it.", "method": "Plane-wave PAW DFT in VASP 6.6.1, with its usual datasets at 450 eV. rev-vdW-DF2 made the structures, from the proposals of the learned potential PET-MAD. RPBE, BEEF-vdW and r²SCAN+rVV10 are single points on those, with all lengths scaled to each one's own lattice. The face is an ideal one, in a small cell with no other defect, and energies are electronic unless they say otherwise. The slab is Co54, 10.0 Å thick with its lowest 18 atoms held, in a cell of 0.48 nm² by 23.5 Å. Its k-mesh is 3×3 for structures and 5×5 for energies, which are extrapolated from a Gaussian smearing of 0.2 eV, and have a dipole correction. The slab is a ferromagnet in every run, and rev-vdW-DF2's nonlocal term has its form for spin. Against rev-vdW-DF2's, lengths are +1.7% in RPBE, +1.2% in BEEF-vdW, -0.2% in r²SCAN+rVV10. The guest is counted from ½ H2, in the gas, and the atom that it replaces from ferromagnetic solid Co.", "search": "One Co atom was replaced in each of 3 of its planes. At each site, PET-MAD relaxed 32 starts up to 1.5 Å off the site, and DFT the lowest one or two that stayed within 2.4 Å of it and left the other atoms on theirs. Any structure in which whole planes of the film had slid was set aside, even if lower, since these values are for the unfaulted film. The guest may be lower between the atoms, on top of the face, or where a neighbour has filled the site, none of which is sought here, and nor is any barrier.", "known_errors": ["Our check against measurements, mostly quoted ones, had only lone atoms in pure metals, with no halogen and only two on a lattice site. It added the interstitials' zero-point energies. For the deepest H's energy against the enthalpy of solution in the bulk, in 14 cases (H), rev-vdW-DF2 was off by a mean 0.11 eV (24% of their mean size), and by 21% in the changes between them, which met our mark. The first figure is 42% in RPBE, 52% in BEEF-vdW and 23% in r²SCAN+rVV10. For the face's state against the deepest, beside the enthalpy of segregation, in 15 cases (C, S, Si and H), rev-vdW-DF2 was off by a mean 0.29 eV (23% of their mean size), and by 56% in the changes between them, which missed our mark. The first figure is 25% in RPBE, 25% in BEEF-vdW and 30% in r²SCAN+rVV10. Those on a lattice site were off by 0.70 eV (50%) and 0.75 eV (79%), against measurements that we had marked beforehand as weak.", "In random samples, the differences between a case's states and tops moved by a mean 0.01 eV (1% of their mean size) and at most 0.10 eV, in 174 cases, with two more k-points each way in rev-vdW-DF2. Lone atoms' formation energies then moved by a mean 0.01 eV (1% of their mean size) and at most 0.14 eV, in 171 cases. The Bader charges' grid wasn't tested.", "Our DFT code, a second code with its own datasets, differed on the energies between states and tops by a mean 0.02 eV (1% of their mean size) and at most 0.14 eV, in 122 cases, and in r²SCAN+rVV10 by a mean 0.02 eV (1% of their mean size) and at most 0.15 eV, in 122 cases. It didn't repeat the formation energies.", "On lattice sites, a larger slab moved those differences in rev-vdW-DF2 by a mean 0.11 eV (13% of their mean size) and at most 0.53 eV, in 18 cases, and the formation energies by a mean 0.09 eV (5% of their mean size) and at most 0.59 eV, in 20 cases.", "Between the atoms, a larger slab moved those differences in rev-vdW-DF2 by a mean 0.08 eV (4% of their mean size) and at most 0.37 eV, in 9 cases, and the formation energies by a mean 0.05 eV (4% of their mean size) and at most 0.20 eV, in 9 cases.", "With three times the starts, on the same potential, 1 of 119 states and 1 of 15 tops were new or over 0.05 eV lower."], "sites": [{"site_under_the_outermost_atoms_Å": 0.0, "the_guest_lies": "at the side of the vacancy, whose own cost these energies include", "formation_energy_eV": {"rev-vdW-DF2": 0.92, "RPBE": 0.99, "BEEF-vdW": 1.02, "r²SCAN+rVV10": 0.93, "range": "0.10 eV, 10% of their mean size", "signs": "agree"}, "energy_over_that_at_4.0_Å_eV": {"rev-vdW-DF2": -0.92, "RPBE": -0.86, "BEEF-vdW": -0.99, "r²SCAN+rVV10": -1.03, "range": "0.17 eV, 18% of their mean size", "signs": "agree"}, "in_rev-vdW-DF2": {"move_off_the_site_Å": 1.84, "height_over_the_clean_face's_outermost_atoms_Å": 0.95, "nearest_neighbours_Å": {"Co": [1.66, 1.66]}, "bader_charge_e": -0.26, "largest_move_of_a_film_atom_Å": 0.04, "change_of_the_cell's_moment_μB": -1.7, "it_and_its_neighbours_Å": "H 0.00 0.00 0.95; Co 1.23 0.57 0.00; Co -1.23 0.57 0.00"}}, {"site_under_the_outermost_atoms_Å": 1.9, "the_guest_lies": "at the side of the vacancy, whose own cost these energies include", "formation_energy_eV": {"rev-vdW-DF2": 1.82, "RPBE": 1.88, "BEEF-vdW": 2.01, "r²SCAN+rVV10": 1.87, "range": "0.19 eV, 10% of their mean size", "signs": "agree"}, "energy_over_that_at_4.0_Å_eV": {"rev-vdW-DF2": -0.02, "RPBE": 0.03, "BEEF-vdW": 0.0, "r²SCAN+rVV10": -0.09, "range": "0.12 eV, of values near zero", "signs": "too near zero to tell"}, "in_rev-vdW-DF2": {"move_off_the_site_Å": 1.07, "height_over_the_clean_face's_outermost_atoms_Å": -3.01, "nearest_neighbours_Å": {"Co": [1.71, 1.71, 1.71]}, "bader_charge_e": -0.18, "largest_move_of_a_film_atom_Å": 0.07, "change_of_the_cell's_moment_μB": -1.9, "it_and_its_neighbours_Å": "H 0.00 0.00 -3.01; Co 0.00 1.43 -3.95; Co 1.24 -0.71 -3.95; Co -1.24 -0.71 -3.95"}}, {"site_under_the_outermost_atoms_Å": 4.0, "the_guest_lies": "at the side of the vacancy, whose own cost these energies include", "formation_energy_eV": {"rev-vdW-DF2": 1.84, "RPBE": 1.85, "BEEF-vdW": 2.01, "r²SCAN+rVV10": 1.96, "range": "0.17 eV, 9% of their mean size", "signs": "agree"}, "in_rev-vdW-DF2": {"move_off_the_site_Å": 1.08, "height_over_the_clean_face's_outermost_atoms_Å": -4.22, "nearest_neighbours_Å": {"Co": [1.69, 1.69, 1.76]}, "bader_charge_e": -0.19, "largest_move_of_a_film_atom_Å": 0.05, "change_of_the_cell's_moment_μB": -1.9, "it_and_its_neighbours_Å": "H 0.00 0.00 -4.22; Co 0.33 1.64 -3.97; Co 1.59 -0.54 -3.97; Co 0.30 0.17 -5.95"}}], "doubts": ["Some of these results are doubtful; see the notes after them."], "notes_on_the_results": {"doubts": ["The state at 0.0 Å isn't the lowest that was found. A structure with the guest over 2.4 Å from the site lies 0.15 eV lower, in rev-vdW-DF2 on the structures' mesh, and such structures weren't sought for themselves."]}, "run_times": ["rev-vdW-DF2 single points on a crystal at several volumes in VASP (2 atoms): 432 s on 16 vCPUs (AMD EPYC).", "RPBE single points on a crystal at several volumes in VASP (2 atoms): 76 s on 16 vCPUs (AMD EPYC).", "BEEF-vdW single points on a crystal at several volumes in VASP (2 atoms): 399 s on 16 vCPUs (AMD EPYC).", "r²SCAN+rVV10 single points on a crystal at several volumes in VASP (2 atoms): 214 s on 16 vCPUs (AMD EPYC).", "a search with the learned potential PET-MAD, 4 runs (54 atoms): 45 to 49 s each on 16 vCPUs (AMD EPYC, Intel Xeon).", "rev-vdW-DF2 relaxation of a slab in VASP, with the learned potential PET-MAD choosing the steps, 8 runs (54 atoms): 1,842 to 5,239 s each on 16 vCPUs (AMD EPYC, Intel Xeon).", "rev-vdW-DF2 single point on a slab in VASP, with Bader's charges by critic2, 6 runs (54 atoms): 1,804 to 4,036 s each on 16 vCPUs (AMD EPYC, Intel Xeon).", "RPBE, BEEF-vdW and r²SCAN+rVV10 single points on a slab in VASP, 4 runs (54 atoms): 5,852 to 7,262 s each on 16 vCPUs (AMD EPYC, Intel Xeon).", "rev-vdW-DF2 relaxation of a molecule, and its single points in four functionals, in VASP (2 atoms): 132 s on 16 vCPUs (AMD EPYC)."]}